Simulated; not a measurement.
{"formula": "TlTaSe3", "space_group": "Pnma", "property": "spin–orbit splittings at the band edges", "method": {"name": "r²SCAN with spin–orbit coupling", "program": "dft", "known_error": "In our tests on 11 semiconductors with no atom heavier than tellurium, r²SCAN's split-off energies were typically 5% under the measured ones (in Carrier and Wei, arXiv:cond-mat/0403409), while its gaps are usually too narrow, and its spin splittings have had only one test against measurement (Sakano et al., arXiv:1205.3005)."}, "notes": ["The bands, and so the gap, were made self-consistent with spin–orbit coupling, with no atom moved.", "The crystal has an inversion, which with time reversal keeps every level twofold, so no band's spins are split.", "Coordinates of k are in the reciprocal axes of the conventional cell."], "caution": "The crystal's structure or ground state is in some doubt; see the notes after the results.", "values": {"r²SCAN_gap_without_the_coupling_eV": 0.37, "r²SCAN_gap_with_the_coupling_eV": 0.38, "valence_top_at": "near k = (0.08, 0, 0)", "conduction_bottom_at": "near k = (0.25, 0, 0)", "valence_spin_splitting_meV": 0, "valence_spin_splitting_coefficient_α_eV_Å": 0, "conduction_spin_splitting_meV": 0, "conduction_spin_splitting_coefficient_α_eV_Å": 0}, "structure": {"cell": {"a": 9.546, "b": 3.633, "c": 14.813}, "sites": [["Tl", "4c", -0.0225, 0.25, 0.1714], ["Ta", "4c", 0.1627, 0.25, 0.5714], ["Se", "4c", 0.027, 0.25, 0.3996], ["Se", "4c", 0.1825, 0.25, -0.0009], ["Se", "4c", 0.257, 0.25, 0.7197]], "relaxed_in": "r²SCAN+rVV10", "starting_structure": "a calculated one from the Materials Project"}, "ground_state": {"method": "r²SCAN+rVV10", "program": "dft", "energy_above_hull_meV_per_atom": 0, "magnetic_order": "none"}, "notes_on_the_results": {"notes": ["Without the coupling, neither edge is a threefold level that lies clear of the other bands, so no split-off energy is given.", "The remaining notes are on the crystal's structure and ground state.", "The ground state's band edges weren't searched for again with spin–orbit coupling, so its gap with that may be too wide.", "In r²SCAN+rVV10, a gap as narrow as this crystal's is often half the real one, or less."]}, "run_times": {"this_property": ["r²SCAN single point, 2 runs (20 atoms): 12 s (20 k-points) and 28 s (84 k-points) on 4 vCPUs (AMD EPYC).", "r²SCAN single point with band energies, 3 runs (20 atoms, 60 k-points): from 12 s (bands at 16 k-points) to 33 s (bands at 83 k-points) on 16 vCPUs (AMD EPYC), summing to 61 s.", "r²SCAN single point with band energies (20 atoms, 60 k-points, bands at 6 k-points): 25 s on 4 vCPUs (AMD EPYC).", "r²SCAN+SOC single point with band energies (20 atoms, 36 k-points, with a search for the band edges over many further k-points): 34 s on 16 vCPUs (AMD EPYC).", "Together these used 30 vCPU-minutes."]}}